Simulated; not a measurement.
{"formula": "Co4Zn5", "space_group": "I4/mmm", "property": "magnetic ground state among collinear orders", "method": {"name": "r²SCAN", "program": "dft", "known_error": "On metals of V to Ni other than oxides and halides in our tests, it told rightly whether a magnet has a net moment or is an antiferromagnet in 82 of 96, made strong magnets' net moments 14% too large on average, and gave moments to 13 of 22 that have no magnetic order. Its competing phases and elements may have used any of our builds. Put on one zero, their energies agreed within 0.13 meV per atom in nine of ten, but about one magnetic run in fifty ended in another state."}, "notes": ["The moments are spins alone, and a site's is that within a sphere whose radius is about 0.4 of its atom's shortest bond.", "Moments that are too large can reverse the polarisation's sign, as they do in iron.", "r²SCAN puts the magnetic metals Cr, Fe and Co too low in energy beside many of their compounds, so one that has been made can seem unstable, most of all where that element is among its competing phases.", "In our tests r²SCAN made most magnetic metals' net moments too large, a few by over half. A weak moment can be several times too large, and even a large one may not be real."], "caution": "Some of these results are doubtful; see the notes after them.", "values": {"magnetic_order": "ferromagnetic", "kind_of_order_is_decided_in_this_method": true, "net_moment_μB_per_formula_unit": 6.4, "magnetisation_T": 0.67, "site_moments_μB": {"Co": 1.7}, "spin_polarisation_at_fermi_level_percent": -29, "list_of_orders": [{"order": "parallel spins", "energy_meV_per_magnetic_atom": 0}, {"order": "spins opposed in none of the Co–Co pairs at 2.51 Å, none at 2.55 Å and all at 3.72 Å", "energy_meV_per_magnetic_atom": 22}, {"order": "spins opposed in none of the Co–Co pairs at 2.51 Å, none at 2.55 Å and half at 3.72 Å", "energy_meV_per_magnetic_atom": 22}, {"order": "spins opposed in none of the Co–Co pairs at 2.51 Å, half at 2.55 Å and none at 3.72 Å", "energy_meV_per_magnetic_atom": 104}, {"order": "spins opposed in all of the Co–Co pairs at 2.51 Å, half at 2.55 Å and none at 3.72 Å", "energy_meV_per_magnetic_atom": 109}]}, "structure": {"cell": {"a": 7.737, "c": 3.691}, "sites": [["Co", "8i", 0.3385, 0, 0], ["Zn", "2a", 0, 0, 0], ["Zn", "8h", 0.3298, 0.3298, 0]], "relaxed_in": "r²SCAN", "starting_structure": "a calculated one from the Alexandria database"}, "ground_state": {"method": "r²SCAN", "program": "dft", "energy_above_hull_meV_per_atom": 66}, "notes_on_the_results": {"notes": ["By their coarse meshes of k-points, the list's energies can be several meV off.", "The polarisation is averaged over about 0.1 eV, and is negative since it favours the minority spin.", "This is the lowest state found from 14 collinear starts. The list's distances and energies, per Co, are from rougher runs with fewer k-points, on the structure relaxed from parallel spins. With the two compared states relaxed and with the full k-points, the best other state lies 17.0 meV per Co higher. The list leaves out further states, from +118 up."]}}